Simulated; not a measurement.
{"formula": "FeTa3S6", "space_group": "P6_322", "property": "vacancy", "of": {"defect": "Fe vacancy", "charge": 0}, "method": {"name": "r²SCAN supercell, relaxed in a fixed cell", "program": "dft", "known_error": "In 25 pure metals the vacancy's energy was 0.3 eV from the measured one on average and up to 1.1 eV off; no alloy or metallic compound was checked, and of magnetic compounds only two oxides, whose O vacancies were 0.3 and 0.9 eV too high."}, "notes": ["It is in an antiferromagnetic supercell of 80 atoms that repeats every 11.5 Å.", "In the compound the chemical potential of Fe is at most its element's, and wherever it is lower, the vacancy costs less by as much.", "The values leave out spin–orbit coupling.", "The remaining notes are on the crystal's structure and ground state.", "Without a U, r²SCAN can turn an insulating sulfide or selenide with moments into a metal, as r²SCAN did GaV₄S₈ in our tests, though most such metals had no gap in HSE06 either.", "r²SCAN can give a metal moments that are too large, or that the real one lacks, and can choose the wrong order."], "caution": "The crystal's structure or ground state is in some doubt; see the notes after the results.", "values": {"formation_energy_with_its_atom_put_in_its_element_eV": 0.64, "the_same_with_no_atom_moved_eV": 0.73, "element_as": "ferromagnetic bcc Fe (space group Im-3m)", "change_of_net_moment_muB": 3.1}, "structure": {"cell": {"a": 5.769, "c": 12.318}, "sites": [["Fe", "2c", "1/3", "2/3", 0.25], ["Ta", "2a", 0, 0, 0], ["Ta", "4f", "1/3", "2/3", 0.5018], ["S", "12i", 0, 0.3324, 0.3732]], "relaxed_in": "r²SCAN", "starting_structure": "a calculated one from the Materials Project"}, "ground_state": {"method": "r²SCAN", "program": "dft", "energy_above_hull_meV_per_atom": 0, "magnetic_order": "antiferromagnetic"}, "notes_on_the_results": {"notes": ["Relaxing moves the nearest atoms: 6 S by under 0.01 Å.", "A learned potential (PET-OMat) gave DFT its first guess, and found no other low minimum by pushing the atoms around this vacancy.", "The remaining notes are on the crystal's structure and ground state.", "A non-collinear magnetic order, of which none was calculated, is likely to be lower.", "In its magnetic order, a distortion shifts atoms by up to 0.01 Å, which is averaged out in the structure that is given."]}, "run_times": {"this_property": ["The learned potential PET-OMat, relaxations of a supercell with a vacancy (79 atoms, 1 defect position): 33 s on 16 vCPUs (AMD EPYC).", "r²SCAN relaxation in a fixed cell, 2 runs (3×3×3 k-mesh, spin-polarised, 4 steps): 5.0 min (79 atoms) and 5.6 min (80 atoms) on 16 vCPUs (AMD EPYC).", "r²SCAN single point, 4 runs (spin-polarised): from 35 s (40 atoms, 54 k-points) to 21 min (79 atoms, 5×5×5 k-mesh) on 16 vCPUs (AMD EPYC), summing to 28 min.", "Together these used 10 vCPU-hours.", "Its runs, timed or not, include those on the perfect crystal, but not any shared ones behind its element's energy."]}}